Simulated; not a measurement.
{"formula": "CsAu3Se2", "space_group": "P-3m1", "property": "refractive index and optical absorption", "method": {"name": "r²SCAN with spin–orbit coupling, by independent particles, with the shift that would give HSE06's gap without the coupling, and without excitons, local fields or phonons", "program": "dft", "known_error": "In our tests it missed 15 measured gaps of compounds of Tl, Pb or Bi by 0.4 eV on average, mostly too low, and eight refractive indices were 4% too high."}, "notes": ["Each transition is smeared by 0.1 eV, which limits how well an onset is placed.", "The onsets share the error of HSE06's gap. In our tests on 150 semiconductors to which it gave 1 to 4 eV, HSE06 missed the measured gap by 0.3 eV on average, and was up to about 1 eV too narrow in ionic ones.", "The remaining notes are on the crystal's structure and ground state.", "The gap in r²SCAN+rVV10 is typically 20 to 30% too narrow, by our tests.", "With spin–orbit coupling a gap in r²SCAN+rVV10 is usually too narrow, so it needn't be nearer the real one than the gap without."], "structure": {"cell": {"a": 6.282, "c": 5.144}, "sites": [["Cs", "1a", 0, 0, 0], ["Au", "3f", 0.5, 0, 0.5], ["Se", "2d", "1/3", "2/3", 0.1796]], "relaxed_in": "r²SCAN+rVV10", "starting_structure": "a measured one from the Crystallography Open Database"}, "values": {"refractive_index_at_long_wavelengths": 2.57, "electronic_permittivity": 6.6, "refractive_index_at_589_nm": 2.86, "refractive_index_at_589_nm_by_polarisation": {"across c": 2.95, "along c": 2.68}, "birefringence_at_long_wavelengths": 0.151, "birefringence_at_589_nm": 0.271, "abbe_number": null, "onset_of_direct_absorption_at_1_per_μm_eV": 2.42, "onset_above_band_gap_eV": 0.14, "onset_of_direct_absorption_at_10_per_μm_eV": 2.83, "direct_absorption_at_589_nm_per_μm": 0, "efficiency_of_an_ideal_solar_cell_0.5_μm_thick_by_direct_absorption_percent": 13.5}, "ground_state": {"method": "r²SCAN+rVV10", "program": "dft", "energy_above_hull_meV_per_atom": 0, "magnetic_order": "none"}, "notes_on_the_results": {"notes": ["Every transition is moved up by 0.44 eV, which without the coupling would make the least direct gap 2.65 eV, as in HSE06. The coupling narrows r²SCAN's least direct gap by 0.34 eV, to 1.87 eV, which the shift makes 2.31 eV. It narrows r²SCAN's band gap by 0.17 eV, and the same change turns the 2.45 eV in HSE06 into 2.28 eV.", "Some polarisation reaches 1 per μm at 2.41 eV, and at 2.50 eV all of them do, a spread of 0.09 eV. By axis, it is first reached at 2.41 eV across c and 2.50 eV along c.", "Up to 9 eV, the mean ε₂, smoothed, has peaks of 7.5 at 3.5 eV and 8.4 at 5.3 eV.", "The mean index rises by 0.3761 from 656 to 486 nm, for an Abbe number of 4.9, which doesn't count, since the crystal absorbs at or near those wavelengths.", "Sunlight (AM1.5G) offers 9.3 mA/cm² above the band gap of 2.28 eV, of which a film 500 nm thick on a mirror, with no reflection at its front, absorbs 7.4. With only the radiative loss of a perfect absorber with that gap, a film's efficiency would be 13.5%.", "Without the coupling, by the same functional and shift, absorption would reach 1 per μm at 2.65 eV, which is 0.20 eV above its band gap of 2.45 eV; the index at 589 nm would be 2.78; a film's efficiency would be 8.6%."]}, "run_times": {"this_property": ["r²SCAN single point, 2 runs (6 atoms): 10 s (80 k-points) and 11 s (243 k-points) on 4 vCPUs (AMD EPYC).", "r²SCAN single point with band energies, 4 runs (6 atoms, 80 k-points): from 6 s (bands at 6 k-points) to 11 s (bands at 52 k-points) on 4 vCPUs (AMD EPYC), summing to 33 s.", "HSE06 single point with band energies (6 atoms, 80 k-points, bands at 3 k-points): 21 s on 16 vCPUs (AMD EPYC).", "r²SCAN+SOC single point with band energies (6 atoms, 80 k-points, with a search for the band edges over many further k-points): 7 s on 16 vCPUs (AMD EPYC).", "r²SCAN+SOC single point with independent-particle optics (6 atoms, 150 k-points, 9,600-point k-mesh for the optics, 64 empty bands): 14 min on 32 vCPUs (AMD EPYC).", "r²SCAN single point with independent-particle optics (6 atoms, 150 k-points, 9,600-point k-mesh for the optics, 32 empty bands): 2.5 min on 16 vCPUs (AMD EPYC).", "r²SCAN single point with independent-particle optics (6 atoms, 150 k-points, 32 empty bands): 5.2 min on 4 vCPUs (AMD EPYC).", "Together these used 8.4 vCPU-hours."]}}